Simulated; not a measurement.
{"formula": "AuSb", "space_group": "Cm", "property": "electric field gradients and quadrupole couplings", "method": {"name": "r²SCAN", "program": "dft", "known_error": "These runs use's own PAW data, which differ from the ground state's."}, "notes": ["The gradients are for atoms at rest. Vzz is the tensor's principal value of largest size. A coupling is the size of eQVzz/h, for the isotope's tabulated quadrupole moment Q (Stone, IAEA, INDC(NDS)-0833, 2021). A site's number counts its element's sites in the structure's order.", "Spin–orbit coupling is left out, which can move the gradients at and beside Au and Sb. In our tests it moved some heavy elements' by next to nothing, and Bi's in Bi₂Se₃ by over half."], "caution": "Some of these results are doubtful; see the notes after them.", "structure": {"cell": {"a": 12.206, "b": 4.01, "c": 6.98, "beta": 124.41}, "sites": [["Au", "2a", 0, 0, 0], ["Au", "2a", 0.1712, 0, 0.5002], ["Au", "2a", 0.5016, 0, 0.4867], ["Sb", "2a", 0.3512, 0, 0.0105], ["Sb", "2a", 0.6419, 0, 0.9673], ["Sb", "2a", 0.8279, 0, 0.4884]], "relaxed_in": "r²SCAN", "starting_structure": "a calculated one from the Alexandria database"}, "values": {"sites": {"Au1": {"Vzz_1e21_V_per_m2": 15.0, "asymmetry": 0.11, "Vzz_axis": "along its bonds to Au and Sb", "isotope": "197Au", "quadrupole_coupling_size_MHz": 198, "highest_NQR_line_MHz": 99.4}, "Au2": {"Vzz_1e21_V_per_m2": 2.62, "asymmetry": 0.22, "Vzz_axis": "at 76° to its shortest bond (to Sb)", "isotope": "197Au", "quadrupole_coupling_size_MHz": 34.7, "highest_NQR_line_MHz": 17.5}, "Au3": {"Vzz_1e21_V_per_m2": -9.92, "asymmetry": 0.12, "Vzz_axis": "towards a neighbouring Sb", "isotope": "197Au", "quadrupole_coupling_size_MHz": 131, "highest_NQR_line_MHz": 65.8}, "Sb1": {"Vzz_1e21_V_per_m2": -4.37, "asymmetry": 0.42, "isotope": "121Sb", "quadrupole_coupling_size_MHz": 57.4, "highest_NQR_line_MHz": 16.7}, "Sb2": {"Vzz_1e21_V_per_m2": -5.06, "asymmetry": 0.97, "isotope": "121Sb", "quadrupole_coupling_size_MHz": 66.5, "highest_NQR_line_MHz": 17.7}, "Sb3": {"Vzz_1e21_V_per_m2": 4.32, "asymmetry": 0.97, "isotope": "121Sb", "quadrupole_coupling_size_MHz": 56.7, "highest_NQR_line_MHz": 15.1}}}, "ground_state": {"method": "r²SCAN", "program": "dft", "energy_above_hull_meV_per_atom": 39, "magnetic_order": "none"}, "notes_on_the_results": {"notes": ["At Au2, a coarser mesh of k-points changes the gradient by 10%.", "By Löwdin's projections in the DFT code, Au1's d orbitals hold 9.60 electrons, and dxy + dx²−y² − (dxz + dyz)/2 − dz² is −0.09, with z along the axis of Vzz; Au2's d orbitals hold 9.69 electrons, and dxy + dx²−y² − (dxz + dyz)/2 − dz² is −0.03, with z along the axis of Vzz; Au3's d orbitals hold 9.66 electrons, and dxy + dx²−y² − (dxz + dyz)/2 − dz² is +0.06, with z along the axis of Vzz. These counts move charge from anions to cations, so they compare only between sites with like neighbours, and to about 0.03 electron. A positive imbalance makes Vzz more positive, but uneven p orbitals, which aren't counted, often outweigh it.", "The gradient at Au1, Au2 and Au3 is less sure than the known error says. Those of linear gold(I) were 11 to 38% too small, and those of square-planar gold(III) up to 1.9 mm/s off, most of all where the measured one is near zero.", "At Sb1, Sb2 and Sb3, a coarser mesh of k-points may change the gradient by up to a quarter, or by 0.04 × 10²¹ V/m² where it is small.", "Where the asymmetry is near 1, Vzz's sign and axis say little.", "The remaining notes are on the crystal's structure and ground state.", "Another structure of this formula, one from Alexandria in space group Fm-3m, lies 12 meV per atom below the crystal."]}, "run_times": {"this_property": ["r²SCAN single point with electric field gradients (6 atoms, 2,800 k-points): 45 s on 16 vCPUs (Intel Xeon).", "r²SCAN single point with electric field gradients on a coarser k-mesh as a check (6 atoms, 1,536 k-points): 3.6 min on 4 vCPUs (Intel Xeon).", "r²SCAN single point (6 atoms, 576 k-points): 91 s on 4 vCPUs (Intel Xeon).", "Together these used 33 vCPU-minutes."]}}